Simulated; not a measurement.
{"formula": "CuAg2", "space_group": "I4/mmm", "property": "plasma frequency and Fermi velocity", "method": {"name": "r²SCAN", "program": "The DFT code and BoltzTraP2 26.3.1", "known_error": "In our tests on 28 metals, its plasma frequencies missed the measured ones by 13% in the median and were mostly too high, most of all in the magnets Fe and FeSn, at 1.7 and 2.6 times the measured."}, "notes": ["BoltzTraP2 interpolated the bands from 2467 irreducible k-points. The sums over the Fermi surface are at 300 K, without spin–orbit coupling. The plasma frequency is Drude's, unscreened. All electrons are taken to have one mean free path λ, which isn't calculated. Correlations that make electrons heavier are left out.", "The remaining notes are on the crystal's structure and ground state.", "Another structure of this formula, one from OQMD in space group I4/mmm too but with its atoms arranged differently, lies 21 meV per atom below the crystal."], "structure": {"cell": {"a": 2.865, "c": 33.63}, "sites": [["Cu", "2a", 0, 0, 0], ["Cu", "4e", 0, 0, 0.2293], ["Ag", "4e", 0, 0, 0.1145], ["Ag", "4e", 0, 0, 0.3233], ["Ag", "4e", 0, 0, 0.4476]], "relaxed_in": "r²SCAN", "starting_structure": "a calculated one from the Open Quantum Materials Database"}, "values": {"plasma_frequency_eV": 8.37, "rms_fermi_velocity_1e5_m_per_s": 12.4, "resistivity_times_mean_free_path_1e-16_ohm_m2": 8.94, "lowest_plasma_frequency_eV": 8.29, "highest_plasma_frequency_eV": 8.41, "resistivity_times_mean_free_path_along_best_axis_1e-16_ohm_m2": 8.57, "resistivity_times_mean_free_path_along_worst_axis_1e-16_ohm_m2": 9.79}, "ground_state": {"method": "r²SCAN", "program": "dft", "energy_above_hull_meV_per_atom": 62, "magnetic_order": "none"}, "notes_on_the_results": {"notes": ["The plasma frequency is 8.41 eV in the ab plane and 8.29 along c, with a root mean square of 8.37. On their own k-mesh, these sums have 0.27 states per eV and atom at the Fermi level.", "The resistivity times λ is 8.57 × 10⁻¹⁶ Ω m² in the ab plane and 9.79 along c, with a harmonic mean of 8.94."]}, "run_times": {"this_property": ["r²SCAN single point with band energies (9 atoms, 400 k-points, bands at 65 k-points): 40 s on 4 vCPUs (Intel Xeon).", "r²SCAN single point with band energies, 11 runs (9 atoms, 400 k-points): from 19 s (bands at 527 k-points) to 32 s (bands at 823 k-points) on 16 vCPUs (Intel Xeon), summing to 4.5 min.", "BoltzTraP2, band interpolation and Boltzmann transport, 5 runs (9 atoms, 9 bands): from 12 s (65 irreducible k-points) to 46 s (2,467 irreducible k-points) on 4 vCPUs (AMD EPYC), summing to 1.8 min.", "Together these used 81 vCPU-minutes."]}}